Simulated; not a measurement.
{"series": "SiH4* + I* → SiH3* + HI* on Mo₃Si(110)", "what_changes": "the layer that covers the face", "about": "These values are gathered from the members' own records, and the series may have further members that aren't given here. A pair of members is compared in the methods that have both. The methods disagree on it if two put it in opposite orders, each by more than any stated margin, and it's otherwise too close to tell if one is within that margin. Signs are counted likewise. A percentage is null where the mean size is within the margin. Agreement between methods doesn't show that they're right.", "quantities": [{"quantity": "the top above the reactants, in eV", "methods_and_checks": ["Plane-wave PAW DFT. rev-vdW-DF2 made the structures and vibrations, from starts that learned potentials proposed, and r²SCAN+rVV10, optB88-vdW and RPBE are single points on those structures. optB88-vdW is close kin to rev-vdW-DF2, so their agreement shows little. RPBE has no dispersion, so it binds large fragments too weakly, to the slab and to each other. A star marks what is adsorbed. Energies are electronic, with no zero-point energy unless they say so. PET-MAD ran with D3 dispersion. A covered cell keeps its whole layer, and no barrier to getting through that is counted. Against 15 barriers of small molecules on Ru, Rh, Ir and NiAl, derived from measurements (three are those of functionals that match molecular beams, one of them RPBE), the mean absolute error was 0.41 eV (46% of the mean size) in rev-vdW-DF2, 0.50 (55%) in r²SCAN+rVV10, 0.35 (39%) in optB88-vdW and 0.16 (18%) in RPBE. On average rev-vdW-DF2 put the 7 from the gas 0.56 eV (77%) too low, the 5 splittings on the surface 0.29 eV (31%) too low and the 3 recombinations 0.28 eV (22%) too high. In rev-vdW-DF2, 29 differences between them of over 0.2 eV (0.87 on average) were 58% off, and 86% had the right sign. So rev-vdW-DF2 missed our pass mark (0.2 eV and 25%, with differences under 50% off and 85% right in sign). RPBE met it. Trends between faces are barely tested. No measured case had a halogen, a precursor or a large ligand, or was on Mo or a silicide. That check is of clean faces. Among spectators only two values were checked, water's binding among O on Ru and CO's barrier to burning among O on Rh (with 0.44 of a layer, against the measured 0.5), and the mean absolute error was 0.18 eV (20% of the mean size) in rev-vdW-DF2, 0.33 (37%) in r²SCAN+rVV10, 0.18 (21%) in optB88-vdW and 0.27 (30%) in RPBE. These are too few for a pass."], "members": [{"member": "none", "rev-vdW-DF2": 1.64, "r²SCAN+rVV10": 1.71, "optB88-vdW": 1.59, "RPBE": 1.64}, {"member": "I*, 8 in the cell, or 5.9 a nm²", "note": "Its own record lists doubts.", "rev-vdW-DF2": 1.05, "r²SCAN+rVV10": 1.15, "optB88-vdW": 1.21, "RPBE": 1.73}], "agreement": {"margin": 0.05, "all methods but RPBE": {"on_each_member's_sign": {"agree": 2, "disagree": 0}, "on_each_pair's_order": {"agree": 1, "disagree": 0}}, "all methods": {"on_each_member's_sign": {"agree": 2, "disagree": 0}, "on_each_pair's_order": {"agree": 0, "disagree": 1}}, "r²SCAN+rVV10 against rev-vdW-DF2": {"on_each_member's_sign": {"agree": 2, "disagree": 0}, "on_each_pair's_order": {"agree": 1, "disagree": 0}, "mean_difference": 0.085, "mean_absolute_difference_as_percent_of_the_mean_size": 6.3, "mean_absolute_difference_in_changes_between_members_as_percent_of_their_mean_size": 5.1}, "optB88-vdW against rev-vdW-DF2": {"on_each_member's_sign": {"agree": 2, "disagree": 0}, "on_each_pair's_order": {"agree": 1, "disagree": 0}, "mean_difference": 0.055, "mean_absolute_difference_as_percent_of_the_mean_size": 7.8, "mean_absolute_difference_in_changes_between_members_as_percent_of_their_mean_size": 35.6}, "RPBE against rev-vdW-DF2": {"on_each_member's_sign": {"agree": 2, "disagree": 0}, "on_each_pair's_order": {"agree": 0, "disagree": 1}, "mean_difference": 0.34, "mean_absolute_difference_as_percent_of_the_mean_size": 25.3, "mean_absolute_difference_in_changes_between_members_as_percent_of_their_mean_size": 115.3}}}]}